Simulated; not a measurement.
{"formula": "ZnSc2S4", "space_group": "Fd-3m", "property": "point defect", "of": {"defect": "interstitial Sc"}, "method": {"name": "HSE06 supercell at one k-point, with the atoms held where r²SCAN left them after a search in PBEsol, and corrected for its size", "program": "VASP 6.6.1, with our DFT code for the band gap and the permittivities, and pydefect 0.10.1 for the correction", "known_error": "This sort of defect wasn't checked systematically, but donors' levels deeper than 0.1 eV were 0.3 eV from measured ones on average, and anion vacancies' 0.5 eV."}, "notes": ["Charges from +3 to +1 were calculated, in a supercell of 56 atoms whose images lie 10.5 Å apart. There, at one mean-value k-point, away from Γ, VASP relaxed ten defect structures with PBEsol, and then, with r²SCAN, the best at each charge that the defect held. A relaxation stops, often at its first step in the second functional, once it is predicted to gain under 4 meV more in the first or 8 meV in the second, and that gain is counted. One that runs out of steps may have up to 50 meV left. The size correction (after Kumagai and Oba) uses a static permittivity of 15.4.", "Each charge's spin was chosen at a k-point that splits degenerate levels, and in PBEsol unless another came close there, so a higher one may be the true one. Only its likeliest places were calculated, so a lower one may have been missed. Only the nearest neighbours are listed, so longer bonds may be left out.", "A shallow level's depth isn't the hybrid's own, since the model takes its mass and permittivity from the study in r²SCAN."], "caution": "Some of these results are doubtful; see the notes after them.", "values": {"host_band_gap_eV": 1.57, "stable_charges": [3, 2, 1, 0], "further_charges_may_be_stable": true, "transition_levels": [{"charges": "+3/+2", "above_valence_band_eV": 1.25, "below_conduction_band_eV": 0.32}, {"charges": "+2/+1", "above_valence_band_eV": 1.53, "below_conduction_band_eV": 0.04}, {"charges": "+1/0", "above_valence_band_eV": 1.55, "below_conduction_band_eV": 0.02, "kind": "shallow donor"}]}, "structure": {"origin_choice": 2, "cell": {"a": 10.491}, "sites": [["Zn", "8a", 0.125, 0.125, 0.125], ["Sc", "16d", 0.5, 0.5, 0.5], ["S", "32e", 0.2545, 0.2545, 0.2545]], "relaxed_in": "r²SCAN", "starting_structure": "a calculated one from the Materials Project"}, "ground_state": {"method": "r²SCAN", "program": "our DFT code", "energy_above_hull_meV_per_atom": 3, "magnetic_order": "none"}, "notes_on_the_results": {"notes": ["VASP then ran HSE06 on three of the defect's structures and on the perfect cell, with the atoms held. Those are the states that were stable in r²SCAN or might become so, with any other spin that lay lowest in PBEsol but that neither of the two could hold, and the hybrid hasn't tested any other charge. The valence-band top is the perfect cell's highest level, moved by r²SCAN's step from its k-point to the true top, and the gap of 1.6 eV is HSE06's by our DFT code.", "As the Fermi level rises through the gap, the defect's charge goes from +3 to +2, then +1, then 0. (+3/+2) lies 1.25 eV above the valence-band top and 0.32 eV below the conduction-band bottom. (+2/+1) lies 1.53 eV above the valence-band top and 0.04 eV below the conduction-band bottom. (+1/0) is shallow: no supercell had that charge, and a hydrogen-like model with a calculated band mass of 0.32 free-electron masses binds it by roughly 0.018 eV. No negative state was found to be stable in the gap.", "Counting from the valence-band top, the study from r²SCAN's energies, in the same gap, has (+3/+2) at 1.13 eV; (+2/+1) at 1.32 eV; (+1/0) shallow, about 0.018 eV from the conduction-band bottom by a hydrogen-like model. Not all of that study's levels are settled.", "At a charge of +3, it has 6 S at 2.48 to 2.71 Å and 2 Zn at 2.81 to 3.01 Å, and one Zn atom has moved 1.3 Å away from it. At a charge of +2, with one unpaired electron and 34% of the atoms' spin on one Sc, it has 6 S at 2.61 Å and 2 Zn at 2.67 Å. At a charge of +1, it has 6 S at 2.62 Å and 2 Zn at 2.65 Å.", "Where Sc has a partly filled d or f shell, its levels are less sure, since its structures and spins come from semilocal functionals, and a hybrid too can misplace such a shell. No run was made at a charge of 0, so a deeper state there isn't ruled out. No run was made at a negative charge, since the search stops where PBEsol shows no level of the defect's own for more electrons, so such a state isn't ruled out.", "The remaining notes are on the crystal's structure and ground state.", "Learned potentials relaxed some other structures of this formula and put them higher, and DFT didn't calculate them, so one may still be lower.", "At its size, the gap in r²SCAN is typically 20 to 40% too narrow, by our tests, and can be under half the real one."]}, "run_times": {"this_property": ["Our DFT code, r²SCAN single point (14 atoms, 3×3×3 k-mesh): 7 s on 4 vCPUs (AMD EPYC).", "Our DFT code, HSE06 single point (14 atoms, 4×4×4 k-mesh): 33 s on 16 vCPUs (AMD EPYC).", "Our DFT code, r²SCAN single point with band energies (14 atoms, 4×4×4 k-mesh, bands at 4 k-points): 10 s on 4 vCPUs (AMD EPYC).", "Our DFT code, r²SCAN DFPT Γ-point phonons, permittivity and Born charges with their ground state (14 atoms, 5×5×5 k-mesh, further k-points of its own for the field's response): 49 s on 16 vCPUs (AMD EPYC).", "pydefect, finite-size charge corrections, 16 runs: 2 to 3 s each on 4 vCPUs, summing to 36 s.", "Its runs, timed or not, include those on the perfect crystal, and the semilocal search for the defect's structures."]}}